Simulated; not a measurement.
{"formula": "CaNiAuSi2", "space_group": "I-4m2", "property": "electric field gradients and quadrupole couplings", "method": {"name": "r²SCAN", "program": "our DFT code", "known_error": "These runs use's own PAW data, which differ from the ground state's."}, "notes": ["The gradients are for atoms at rest. Vzz is the tensor's principal value of largest size. A coupling is the size of eQVzz/h, for the isotope's tabulated quadrupole moment Q (Stone, IAEA, INDC(NDS)-0833, 2021).", "Spin–orbit coupling is left out, which can move the gradients at and beside Au. In our tests it moved some heavy elements' by next to nothing, and Bi's in Bi₂Se₃ by over half."], "caution": "Some of these results are doubtful; see the notes after them.", "values": {"sites": {"Ca": {"Vzz_1e21_V_per_m2": -0.11, "asymmetry": 0.0, "isotope": "43Ca", "quadrupole_coupling_size_MHz": 0.104, "highest_NQR_line_MHz": 0.022}, "Ni": {"Vzz_1e21_V_per_m2": 0.17, "asymmetry": 0.0, "isotope": "61Ni", "quadrupole_coupling_size_MHz": 0.681, "highest_NQR_line_MHz": 0.341}, "Au": {"Vzz_1e21_V_per_m2": 1.69, "asymmetry": 0.0, "Vzz_axis": "along c", "isotope": "197Au", "quadrupole_coupling_size_MHz": 22.4, "highest_NQR_line_MHz": 11.2}, "Si": {"Vzz_1e21_V_per_m2": -1.11, "asymmetry": 0.33}}}, "structure": {"cell": {"a": 4.141, "c": 9.89}, "sites": [["Ca", "2a", 0, 0, 0], ["Ni", "2c", 0, 0.5, 0.25], ["Au", "2d", 0, 0.5, 0.75], ["Si", "4e", 0, 0, 0.3799]], "relaxed_in": "r²SCAN", "starting_structure": "a calculated one from the Open Quantum Materials Database"}, "ground_state": {"method": "r²SCAN", "program": "our DFT code", "energy_above_hull_meV_per_atom": 105, "magnetic_order": "none"}, "notes_on_the_results": {"notes": ["By Löwdin's projections in our DFT code, Au's d orbitals hold 9.53 electrons, and dxy + dx²−y² − (dxz + dyz)/2 − dz² is +0.01, with z along the axis of Vzz. These counts move charge from anions to cations, so they compare only between sites with like neighbours, and to about 0.03 electron. A positive imbalance makes Vzz more positive, but uneven p orbitals, which aren't counted, often outweigh it.", "The gradient at Au is less sure than the known error says. Those of linear gold(I) were 11 to 38% too small, and those of square-planar gold(III) up to 1.9 mm/s off, most of all where the measured one is near zero.", "The gradient at Ni is less sure than the known error says. In our repeats of gradients over 0.3 × 10²¹ V/m² that passed our other checks, our DFT code's and VASP's sizes differed by over a quarter at 17 of 48 sites of Ni, against 4% of the sites of most other elements.", "At Ca, Ni and Si, a coarser mesh of k-points may change the gradient by up to a quarter, or by 0.04 × 10²¹ V/m² where it is small."]}, "run_times": {"this_property": ["Our DFT code, r²SCAN single point with electric field gradients (5 atoms, 4,800 k-points): 4.3 min on 4 vCPUs (Intel Xeon).", "Our DFT code, r²SCAN single point with electric field gradients on a coarser k-mesh as a check (5 atoms, 2,025 k-points): 21 s on 4 vCPUs (Intel Xeon).", "Our DFT code, r²SCAN single point (5 atoms, 1,125 k-points): 15 s on 4 vCPUs (Intel Xeon).", "Together these used 20 vCPU-minutes."]}}